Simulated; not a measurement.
{"formula": "Ca3Sn2S7", "space_group": "P6_3", "property": "refractive index and optical absorption", "method": {"name": "r²SCAN+rVV10 by independent particles, moved to HSE06's gap, without excitons, local fields, phonons or spin–orbit coupling", "program": "dft", "known_error": "In our tests on 54 crystals with direct gaps over 1.2 eV, it missed the refractive index measured below the gap by 3% on average, while Abbe numbers were about a quarter too high, and absorption near the edge was often only half the measured."}, "notes": ["The onsets share the error of HSE06's gap. In our tests on 150 semiconductors to which it gave 1 to 4 eV, HSE06 missed the measured gap by 0.3 eV on average, and was up to about 1 eV too narrow in ionic ones.", "The remaining notes are on the crystal's structure and ground state.", "The gap in r²SCAN+rVV10 is typically 20 to 30% too narrow, by our tests."], "structure": {"cell": {"a": 10.52, "c": 6.448}, "sites": [["Ca", "6c", 0.1237, 0.4113, 0], ["Sn", "2a", 0, 0, 0.0167], ["Sn", "2b", "1/3", "2/3", 0.5844], ["S", "2b", "1/3", "2/3", 0.2179], ["S", "6c", 0.057, 0.8449, 0.2652], ["S", "6c", 0.1099, 0.6243, 0.7484]], "relaxed_in": "r²SCAN+rVV10", "starting_structure": "a calculated one from the Open Quantum Materials Database"}, "values": {"refractive_index_at_long_wavelengths": 2.22, "electronic_permittivity": 4.92, "refractive_index_at_589_nm": 2.32, "refractive_index_at_589_nm_by_polarisation": {"across c": 2.29, "along c": 2.4}, "birefringence_at_long_wavelengths": 0.097, "birefringence_at_589_nm": 0.111, "abbe_number": null, "onset_of_direct_absorption_at_1_per_μm_eV": 3.1, "onset_above_band_gap_eV": 0.58, "onset_of_direct_absorption_at_10_per_μm_eV": 3.69, "direct_absorption_at_589_nm_per_μm": 0, "efficiency_of_an_ideal_solar_cell_0.5_μm_thick_by_direct_absorption_percent": 3.6}, "ground_state": {"method": "r²SCAN+rVV10", "program": "dft", "energy_above_hull_meV_per_atom": 58, "magnetic_order": "none"}, "notes_on_the_results": {"notes": ["Every transition is moved up by 0.69 eV, which makes the least direct gap 2.52 eV, as in HSE06. That is also its band gap, to within 0.02 eV.", "The transition across r²SCAN+rVV10's least direct gap, at K, is forbidden or nearly so: its Kane energy 2|p|²/m is under 0.01 eV. The first transition at that point whose mean Kane energy is 1 eV or more lies 1.99 eV higher.", "Direct absorption that is under 1 per μm, but can still matter in a thick piece, begins at the least direct gap of 2.52 eV.", "Some polarisation reaches 1 per μm at 3.08 eV, and at 3.21 eV all of them do, a spread of 0.12 eV. By axis, it is first reached at 3.08 eV across c and 3.21 eV along c.", "Up to 10 eV, the mean ε₂, smoothed by 0.1 eV, has peaks of 3.9 at 4.6 eV and 14 at 6.6 eV.", "The mean index rises by 0.0909 from 656 to 486 nm, for an Abbe number of 14.6, which doesn't count, since the crystal absorbs at or near those wavelengths.", "Sunlight (AM1.5G) offers 6.0 mA/cm² above the band gap of 2.51 eV, of which a film 500 nm thick on a mirror, with no reflection at its front, absorbs 1.8. With only the radiative loss of a perfect absorber with that gap, a film's efficiency would be 3.6%."]}, "run_times": {"this_property": ["HSE06 single point with band energies, 2 runs (24 atoms, 36 k-points): 31 s (bands at 1 k-point) and 36 s (bands at 2 k-points) on 32 vCPUs (AMD EPYC).", "r²SCAN+rVV10 single point with independent-particle optics (24 atoms, 45 k-points, 242 bands, k·p interpolation between the k-points): 2.7 min on 4 vCPUs (AMD EPYC).", "r²SCAN+rVV10 single point with independent-particle optics (24 atoms, 45 k-points, 1 k-point for the optics, 73 empty bands): 26 s on 16 vCPUs (AMD EPYC).", "Together these used 54 vCPU-minutes."]}}